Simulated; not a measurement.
{"molecule": "La(CF3)2", "what": "How bis(trifluoromethyl)lanthanum ionises, takes up an electron and breaks into ions, in the gas", "formula": "C2F6La", "ligands": {"CF3": "trifluoromethyl"}, "about": "Each species is calculated as one molecule in vacuum, in its lowest form found. Molecules are chosen to fill series, and some have never been made.", "note": "La(CF3)2 has 2 further La–F contacts at a bonding distance (2.42, 2.43 Å).", "series": ["The ions of M(CF3)2, in the gas", "The ions of LaX2, in the gas", "Ions by the loss of CF3 from M(CF3)2, in the gas", "Ions by the loss of X from LaX2, in the gas"], "method": {"program": "PySCF 2.15.1, with density fitting. Our own code converges most of its orbitals, by direct minimisation, moves the atoms, and does some of its sums in a faster order.", "structures": "Relaxed in ωB97X-D3(BJ) and def2-TZVP (def2-SVP on C and H past 12 atoms), with core potentials beyond Kr, and with diffuse s and p functions for an anion. Differences of its forces gave the harmonic vibrations. Hirshfeld's charges and spins rest on spherical, spin-restricted Hartree–Fock atoms in their ground configurations, with fractional fillings.", "search": "A neutral's shapes, conformers and spins were searched with the learned potential OrbMol-v2, and then with DFT. Each ion was relaxed in its likely spins, first in def2-SVP, from the neutral's structure, from forms that the potential proposed and, with up to 8 atoms, from stretched and bent ones. It's the lowest form that any start reached, even if its bonds changed. Other isomers weren't searched for, and may lie lower. For La(CF3)⁺, a low form with other bonds that the search had passed over was then tried in ωB97M-V. Whatever its spin, such a further form is given only if, with the shared terms, it's over 0.05 eV below the first in ωB97M-V, and below it in another functional too.", "energies": "Differences of single points on those structures, with all electrons and scalar relativity (X2C), in x2c-TZVPPall with diffuse s, p and d functions (on H, x2c-TZVPall with a diffuse s). Each electronic state is the lowest found in ωB97X-D3(BJ), and the other methods start from it. Open shells are unrestricted, and so is a singlet where that was found to lower it. The main method is ωB97M-V, whose VV10 term is added after convergence, and B2GP-PLYP is a double hybrid. Each species has the spin that is lowest in ωB97M-V, unless all three other functionals put another lower. PBE0, and r²SCAN more so, tend to spread a hole or an extra electron too widely, which makes such ions too stable. An anion counts only if it holds its electron, in ωB97M-V and at its own structure, since the energy of one that doesn't depends on the basis.", "shared_terms": "Every method's value includes the same spin–orbit shift, from two-component X2C with Boettger's screening, in a split-valence basis, with 30% exact and 70% non-collinear Slater exchange, whose spin part is scaled where a transition metal's spin would otherwise change. In tests that scaling itself lowered a state by up to 0.14 eV (2% of an ionisation energy), and which states had it isn't recorded. The shift can also miss much of a degenerate level's lowering, which matters most in small radicals of heavy metals. Adiabatic values and thresholds are for 0 K, with the same unscaled zero-point energies. Vertical ones have none. An affinity is positive where the anion lies below the neutral.", "neutrals_whose_search_was_refined_in_PBE0-D3(BJ)_in_dft": ["La(CF3)2", "CF3"]}, "checks_against_measurements": ["On 24 measured vertical ionisation energies of transition metals' compounds (d⁰ and d¹⁰ halides and oxides, metallocenes and two carbonyls), ωB97M-V is off by a mean of 0.22 eV (2.3%), which passes the limit of 5% that was set beforehand, as do its trends. It had no case like this one, so this counts as unchecked.", "On 23 measured adiabatic ionisation energies of transition metals' compounds (small oxides, carbonyls, Cp compounds and three monofluorides), ωB97M-V is off by a mean of 0.22 eV (2.9%), which passes the limit of 5% that was set beforehand, as do its trends. It had no case like this one, so this counts as unchecked.", "On 36 measured adiabatic electron affinities of transition metals' compounds (mostly oxides and carbonyls, with only two halides), ωB97M-V is off by a mean of 0.20 eV (9.8%), which passes the limit of 12% that was set beforehand, as do its trends. It had no case like this one, so this counts as unchecked.", "On 14 measured vertical detachment energies (two thirds of them of metal halides' closed-shell anions), ωB97M-V is off by a mean of 0.13 eV (2.7%), but that is too few to judge. It gave no value for 1 more. Its mean signed error is -2.0%, and its largest is 0.22 eV. Its differences between related molecules are 17% off, and 5 of the 5 that are clearly not zero have the right sign. The other methods' mean errors are PBE0-D3(BJ) 11.1% on 14, r²SCAN-D4 15.0% on 14, B2GP-PLYP-D3(BJ) 5.4% on 14, CCSD(T) 1.2% on 14.", "On 16 measured thresholds of dissociative ionisation (of halomethanes, three hydrides and three carbonyls), ωB97M-V is off by a mean of 0.25 eV (2.1%), which passes the limit of 3% that was set beforehand, as do its trends. It had no case like this one, so this counts as unchecked.", "Vertical affinities and the other thresholds have no check of their own."], "check_of_the_search": "120 of these molecules, of up to 25 atoms, were drawn at random and calculated again from other starts, with twice the search. Of 63 main-group ones, 59 kept their ionisation energies and adiabatic affinity within 0.05 eV (about 0.5% of an ionisation energy), and in 1 a value changed by over 0.2 eV or only one search found the ion. Of 57 with a transition metal, 54 kept their ionisation energies and adiabatic affinity within 0.05 eV (about 0.5% of an ionisation energy), and in none a value changed by over 0.2 eV or only one search found the ion.", "check_in_a_second_code": "Psi4 1.11 repeated ωB97M-V's single points for 56 small molecules drawn at random, from its own first guess and with no search for the electronic state. Of 99 adiabatic ionisation energies and affinities, 88 agree within 0.02 eV (about 0.2% of an ionisation energy, or 1% of an affinity), and 9 differ by over 0.1 eV. In 8 of those Psi4's total energies are the higher, as they would be if it stopped in a higher state. The median difference is 0.3 meV. ", "doubts": ["Some of these results are doubtful; see the notes after them."], "ionisation": {"vertical_ionisation_energy": {"eV": {"ωB97M-V": 6.01, "PBE0-D3(BJ)": 6.12, "r²SCAN-D4": 6.1, "B2GP-PLYP-D3(BJ)": 6.11}, "agreement": "They agree on its sign, and span 0.11 eV (2% of ωB97M-V's).", "of_which_eV": {"spin–orbit": 0.0}}, "adiabatic_ionisation_energy": {"the_ion_is": "rearranged", "eV": {"ωB97M-V": 4.22, "PBE0-D3(BJ)": 4.5, "r²SCAN-D4": 4.68, "B2GP-PLYP-D3(BJ)": 4.26}, "agreement": "They agree on its sign, and span 0.46 eV (11% of ωB97M-V's).", "of_which_eV": {"zero-point": -0.02, "spin–orbit": 0.0}}, "the_ion's_relaxation_from_the_neutral's_structure_in_ωB97M-V_eV": -1.77, "the_orbital_that_is_emptied_in_ωB97M-V": {"percent_on": {"La 5d": 52, "La 6s": 40, "beyond the free atoms' filled and partly filled shells": 8}, "rms_radius_Å": 2.1, "without_that_electron_it_is_a": "singlet"}, "notes": ["La(CF3)2⁺ has 2 stretched or broken F–C bonds (3.85, 3.97 Å).", "A spectrum is unlikely to show the adiabatic value, since that form is so unlike the neutral, and a barrier may lie between them."]}, "attachment": {"vertical_electron_affinity": {"eV": {"ωB97M-V": 0.81, "PBE0-D3(BJ)": 0.86, "r²SCAN-D4": 0.87, "B2GP-PLYP-D3(BJ)": 0.86}, "agreement": "They agree on its sign, and span 0.06 eV (7% of ωB97M-V's).", "of_which_eV": {"spin–orbit": 0.01}}, "adiabatic_electron_affinity": {"the_ion_is": "rearranged", "eV": {"ωB97M-V": 2.88, "PBE0-D3(BJ)": 3.07, "r²SCAN-D4": 2.97, "B2GP-PLYP-D3(BJ)": 3.03}, "agreement": "They agree on its sign, and span 0.19 eV (7% of ωB97M-V's).", "of_which_eV": {"zero-point": 0.04, "spin–orbit": 0.02}}, "anion's_vertical_detachment_energy": {"the_ion_is": "rearranged", "eV": {"ωB97M-V": 1.36, "PBE0-D3(BJ)": 1.49, "r²SCAN-D4": 1.44, "B2GP-PLYP-D3(BJ)": 1.48}, "agreement": "They agree on its sign, and span 0.13 eV (10% of ωB97M-V's).", "of_which_eV": {"spin–orbit": 0.0}}, "the_ion's_relaxation_from_the_neutral's_structure_in_ωB97M-V_eV": -2.01, "the_extra_electron's_orbital_in_the_relaxed_anion_in_ωB97M-V": {"percent_on": {"La 6s": 43, "La 5d": 40, "beyond the free atoms' filled and partly filled shells": 16}, "rms_radius_Å": 2.4, "without_that_electron_it_is_a": "doublet"}, "notes": ["La(CF3)2⁻ has 1 stretched or broken F–C bond (3.85 Å).", "A spectrum is unlikely to show the adiabatic value, since that form is so unlike the neutral, and a barrier may lie between them.", "In the search's def2-SVP, the lowest form with the neutral's bonds is a singlet 2.1 eV higher, which may not be a minimum."]}, "breaking": {"a_threshold_is": "The least energy that an electron has to bring, for two parts at rest in their lowest forms. An ion can appear later than that, since no barrier or rate of breaking is calculated, and attachment happens only at the molecule's resonances, which aren't calculated either. A negative threshold means that the step gives out energy. To break a bond into neutrals or an ion pair, an electron usually has to excite the molecule first, which can take several eV more than the energy given. Only the breaks that are listed were calculated, and another, such as one within a ligand or the loss of H2 or HX, may need less.", "breaks": [{"parts": [{"species": "La(CF3)", "name": "(trifluoromethyl)lanthanum", "spins": {"La(CF3)": "singlet", "La(CF3)⁺": "doublet", "La(CF3)⁻": "quartet"}, "in_ωB97M-V_eV": {"adiabatic ionisation energy, to La(CF3)⁺ (rearranged)": 3.44, "adiabatic electron affinity, to La(CF3)⁻ (rearranged)": 2.43}, "notes": ["La(CF3) has 1 further La–F contact at a bonding distance (2.47 Å).", "La(CF3)⁺ has 2 stretched or broken C–F bonds (2.74, 3.86 Å) and 1 new La–F contact at a bonding distance (2.08 Å).", "La(CF3)⁻ has 1 stretched or broken C–F bond (4.03 Å).", "In the search's def2-SVP, the lowest form with the neutral's bonds is a doublet 1.8 eV higher, which may not be a minimum."]}, {"species": "CF3", "name": "trifluoromethyl radical", "spins": {"CF3": "doublet", "CF3⁺": "singlet", "CF3⁻": "singlet"}, "in_ωB97M-V_eV": {"adiabatic ionisation energy": 8.91, "adiabatic electron affinity": 1.84}}], "thresholds": [{"bond dissociation energy at 0 K": "La(CF3)2 → La(CF3) + CF3", "eV": {"ωB97M-V": 3.48, "PBE0-D3(BJ)": 3.14, "r²SCAN-D4": 3.22, "B2GP-PLYP-D3(BJ)": 3.34}, "agreement": "They agree on its sign, and span 0.34 eV (10% of ωB97M-V's).", "of_which_eV": {"zero-point": 0.05, "spin–orbit": -0.01}}, {"dissociative ionisation": "e⁻ + La(CF3)2 → La(CF3)⁺ (rearranged) + CF3 + 2 e⁻", "eV": {"ωB97M-V": 6.92, "PBE0-D3(BJ)": 6.82, "r²SCAN-D4": 6.82, "B2GP-PLYP-D3(BJ)": 6.77}, "agreement": "They agree on its sign, and span 0.15 eV (2% of ωB97M-V's).", "of_which_eV": {"zero-point": -0.05, "spin–orbit": 0.0}, "dissociation_energy_of_La(CF3)2⁺_into_these_in_ωB97M-V_eV": 2.7}, {"dissociative ionisation": "e⁻ + La(CF3)2 → La(CF3) + CF3⁺ + 2 e⁻", "eV": {"ωB97M-V": 12.4, "PBE0-D3(BJ)": 12.22, "r²SCAN-D4": 12.34, "B2GP-PLYP-D3(BJ)": 12.41}, "agreement": "They agree on its sign, and span 0.19 eV (2% of ωB97M-V's).", "of_which_eV": {"zero-point": 0.12, "spin–orbit": -0.01}, "dissociation_energy_of_La(CF3)2⁺_into_these_in_ωB97M-V_eV": 8.18}, {"dissociative attachment": "e⁻ + La(CF3)2 → La(CF3)⁻ (rearranged) + CF3", "eV": {"ωB97M-V": 1.06, "PBE0-D3(BJ)": 0.41, "r²SCAN-D4": 0.49, "B2GP-PLYP-D3(BJ)": 0.73}, "agreement": "They agree on its sign, and span 0.65 eV (61% of ωB97M-V's).", "of_which_eV": {"zero-point": -0.03, "spin–orbit": -0.01}, "dissociation_energy_of_La(CF3)2⁻_into_these_in_ωB97M-V_eV": 3.93}, {"dissociative attachment": "e⁻ + La(CF3)2 → La(CF3) + CF3⁻", "eV": {"ωB97M-V": 1.65, "PBE0-D3(BJ)": 1.64, "r²SCAN-D4": 1.72, "B2GP-PLYP-D3(BJ)": 1.69}, "agreement": "They agree on its sign, and span 0.08 eV (5% of ωB97M-V's).", "of_which_eV": {"zero-point": -0.03, "spin–orbit": -0.01}, "dissociation_energy_of_La(CF3)2⁻_into_these_in_ωB97M-V_eV": 4.53}, {"ion pair": "e⁻ + La(CF3)2 → La(CF3)⁺ (rearranged) + CF3⁻ + e⁻", "eV": {"ωB97M-V": 5.09, "PBE0-D3(BJ)": 5.32, "r²SCAN-D4": 5.32, "B2GP-PLYP-D3(BJ)": 5.11}, "agreement": "They agree on its sign, and span 0.23 eV (5% of ωB97M-V's).", "of_which_eV": {"zero-point": -0.13, "spin–orbit": 0.0}}]}], "notes": ["In ωB97M-V the lowest dissociative ionisation here is e⁻ + La(CF3)2 → La(CF3)⁺ (rearranged) + CF3 + 2 e⁻, at 6.92 eV. It's the lowest in the other methods too.", "Of the thresholds given, the lowest whose ion keeps its own bonds is e⁻ + La(CF3)2 → La(CF3) + CF3⁺ + 2 e⁻, at 12.40 eV.", "In ωB97M-V the lowest dissociative attachment here is e⁻ + La(CF3)2 → La(CF3)⁻ (rearranged) + CF3, at 1.06 eV. It's the lowest in the other methods too.", "Of the thresholds given, the lowest whose ion keeps its own bonds is e⁻ + La(CF3)2 → La(CF3) + CF3⁻, at 1.65 eV."]}, "structures": [{"species": "La(CF3)2", "spin": "doublet", "⟨S²⟩_in_ωB97M-V": 0.75, "in_ωB97X-D3(BJ)": {"parts": [{"part": "La", "count": 1, "Hirshfeld_charge_e": 0.67, "Hirshfeld_spin": 0.95}, {"part": "CF3", "count": 2, "distances_Å": {"La–C": 2.571}, "Hirshfeld_charge_e": -0.33, "Hirshfeld_spin": 0.02}], "angles_degrees": {"C–La–C": [103]}, "zero_point_energy_eV": 0.596, "atoms_Å": "La 0.000 0.000 0.000; F -1.381 1.846 -0.752; C -0.382 1.541 -2.022; F 0.167 2.737 -2.198; F -1.262 1.385 -3.002; F 1.310 -1.920 0.682; C 2.081 -1.358 -0.665; F 3.317 -1.222 -0.206; F 2.079 -2.449 -1.421"}}, {"species": "La(CF3)2⁺", "spin": "singlet", "starts_relaxed": {"by the learned potential": 18, "by DFT": 2}, "in_ωB97X-D3(BJ)": {"parts": [{"part": "La", "count": 1, "Hirshfeld_charge_e": 1.12}, {"part": "CF3", "count": 2, "distances_Å": {"La–C": 2.902}, "Hirshfeld_charge_e": -0.06}], "angles_degrees": {"C–La–C": [139]}, "zero_point_energy_eV": 0.578, "atoms_Å": "La 0.000 0.000 0.000; F 1.647 1.274 0.222; C -1.603 1.599 -1.816; F -1.114 2.051 -2.900; F -2.820 1.973 -1.730; F 0.386 -1.745 -1.093; C -0.065 -0.877 2.758; F 0.921 -1.484 3.285; F -0.970 -0.720 3.644"}}, {"species": "La(CF3)2⁻", "spin": "triplet", "⟨S²⟩_in_ωB97M-V": 2.0, "spins_relaxed": ["singlet", "triplet"], "starts_relaxed": {"by the learned potential": 28, "by DFT": 5}, "in_ωB97X-D3(BJ)": {"parts": [{"part": "La", "count": 1, "Hirshfeld_charge_e": 0.33, "Hirshfeld_spin": 1.1}, {"part": "CF3", "count": 1, "distances_Å": {"La–C": 2.636}, "Hirshfeld_charge_e": -0.47, "Hirshfeld_spin": 0.03}, {"part": "CF3", "count": 1, "distances_Å": {"La–C": 2.563}, "Hirshfeld_charge_e": -0.87, "Hirshfeld_spin": 0.88}], "angles_degrees": {"C–La–C": [115]}, "zero_point_energy_eV": 0.555, "atoms_Å": "La 0.000 0.000 0.000; F 0.371 1.983 -1.840; C -1.046 1.643 -1.777; F -1.333 1.342 -3.082; F -1.634 2.862 -1.582; F -1.075 -1.886 0.193; C 2.489 -0.524 -0.316; F 3.113 -1.662 0.130; F 3.463 0.164 -0.982"}}], "notes_on_the_results": {"doubts": ["ωB97M-V lies 0.32 eV outside the other functionals' range for e⁻ + La(CF3)2 → La(CF3)⁻ (rearranged) + CF3, so the main value is unsure. In smaller compounds of transition metals where it did so, CCSD(T) usually lay towards the others.", "In ωB97M-V, La(CF3) is a mixture of spins (⟨S²⟩ is 0.41, against 0.00 for a pure singlet), and no energy is corrected for that.", "In ωB97M-V the neutral is 1.46 eV lower at the anion's structure than at its own, so it has a lower form."]}, "run_times": ["ωB97X-D3(BJ) relaxations of a neutral species, with its vibrations, and its single points in four functionals and with spin–orbit coupling, and its ions at that structure, its Hartree–Fock orbitals and its dipole in small fields, in PySCF (9 atoms): 2,043 s on 8 vCPUs (Intel Xeon).", "search over the ions' shapes, conformers and spins, with the learned potential OrbMol-v2, 3 runs (4 to 9 atoms): 17 to 54 s each on 4 vCPUs (AMD EPYC).", "ωB97X-D3(BJ) relaxations of a cation, with its vibrations, and its single points in four functionals and with spin–orbit coupling, in PySCF (9 atoms): 859 s on 8 vCPUs (Intel Xeon).", "ωB97X-D3(BJ) relaxations of an anion, with its vibrations, and its single points in four functionals and with spin–orbit coupling, in PySCF (9 atoms): 2,174 s on 8 vCPUs (AMD EPYC).", "search over shapes, conformers and spins, with the learned potential OrbMol-v2 (5 atoms): 41 s on 4 vCPUs (AMD EPYC).", "ωB97X-D3(BJ) relaxations of a neutral species, with its vibrations, and its single points in four functionals and with spin–orbit coupling, and its ions at that structure, its Hartree–Fock orbitals and its dipole in small fields, in PySCF, 2 runs (4 to 5 atoms): 141 to 1,698 s each on 4 vCPUs (AMD EPYC).", "ωB97X-D3(BJ) relaxations of a cation, with its vibrations, and its single points in four functionals and with spin–orbit coupling, in PySCF, 3 runs (4 to 5 atoms): 104 to 550 s each on 4 vCPUs (AMD EPYC).", "ωB97X-D3(BJ) relaxations of an anion, with its vibrations, and its single points in four functionals and with spin–orbit coupling, in PySCF, 2 runs (4 to 5 atoms): 121 to 775 s each on 4 vCPUs (AMD EPYC)."]}